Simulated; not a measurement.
{"formula": "GaRh2Se4", "space_group": "Fd-3m", "property": "relaxed structure and formation energy", "method": {"name": "r²SCAN", "program": "dft", "known_error": "On compounds other than oxides and halides in our tests, it missed measured formation enthalpies by 0.06 eV per atom and volumes by 1.6% on average. Its competing phases and elements may have used any of our builds. Put on one zero, their energies agreed within 0.13 meV per atom in nine of ten, but about one magnetic run in fifty ended in another state."}, "notes": ["A learned potential took the relaxation's first steps, and DFT finished it. No distortion of lower symmetry was looked for, except any that an order of spins or orbitals brings, so the crystal may be unstable against one.", "The hull is built from a list of measured and predicted phases of these elements, in the same method. Most of those were relaxed by a learned potential and then loosely by DFT, which in a few left the potential's cell as it was.", "In our tests the cohesive energies of 22 transition metals missed by 0.4 eV per atom on average, and a compound carries its elements' errors in proportion.", "The states at the Fermi level are averaged over about 0.1 eV.", "The formation energy is relative to α-Ga, fcc Rh and trigonal Se.", "Our list of phases has no other structure of this formula, so none was compared."], "values": {"formation_energy_eV_per_atom": -0.539, "energy_above_hull_meV_per_atom": 48, "cohesive_energy_eV_per_atom": 3.94, "band_gap_eV": 0.0, "states_at_fermi_level_per_eV_per_atom": 0.18, "unenhanced_sommerfeld_coefficient_mJ_per_K2_per_mol_of_atoms": 0.43, "density_g_per_cm3": 6.6, "volume_Å3_per_atom": 21.25, "magnetic_order": "none", "dimensions_of_bonding": 3, "is_polar": false, "nearest_neighbours_Å": {"Rh–Se": 2.51, "Ga–Se": 2.56}, "neighbours": {"Ga": "4 Se at 2.56 Å [GaSe₄ tetrahedron]", "Rh": "6 Se at 2.51 Å [RhSe₆ octahedron, angles 83 to 97°]", "Se": "3 Rh at 2.51 Å and 1 Ga at 2.56 Å"}, "shortest_distances_of_other_pairs_Å": {"Rh–Rh": 3.75}, "lowest_mixture_of_other_formulas": [{"formula": "GaRhSe3", "space_group": "Pnma", "share_of_atoms": 0.595, "formation_energy_eV_per_atom": -0.622, "structure_is_from": "Alexandria"}, {"formula": "Rh2Se3", "space_group": "Pbcn", "share_of_atoms": 0.357, "formation_energy_eV_per_atom": -0.512, "structure_is_from": "the Materials Project"}, {"formula": "RhGa", "space_group": "Pm-3m", "share_of_atoms": 0.048, "formation_energy_eV_per_atom": -0.727, "structure_is_from": "the Materials Project"}], "energy_above_that_mixture_meV_per_atom": 48}, "structure": {"origin_choice": 2, "cell": {"a": 10.596}, "sites": [["Ga", "8a", 0.125, 0.125, 0.125], ["Rh", "16d", 0.5, 0.5, 0.5], ["Se", "32e", 0.2645, 0.2645, 0.2645]], "relaxed_in": "r²SCAN", "before_relaxation": {"source": "a calculated one from the Alexandria database", "space_group": "Fd-3m", "origin_choice": 2, "cell": {"a": 10.718}, "sites": [["Ga", "8a", 0.125, 0.125, 0.125], ["Rh", "16d", 0.5, 0.5, 0.5], ["Se", "32e", 0.2661, 0.2661, 0.2661]]}}, "notes_on_the_results": {"notes": ["Through its 4 Se, Ga shares corners with 12 Rh. Through its 6 Se, Rh shares edges with 6 Rh, and corners with 6 Ga.", "No lower state came from starting with parallel spins. The first, coarse run had moments, which died in the relaxation.", "It has no gap, as the valence and conduction bands overlap, by at least 0.49 eV."]}, "run_times": {"relaxation_and_ground_state": ["The learned potential PET-MAD, first guess at the structure, which DFT may not use (14 atoms): 14 s on 4 vCPUs (AMD EPYC).", "r²SCAN single point, 5 runs (14 atoms): from 11 s (3×3×3 k-mesh, spin-polarised) to 17 s (7×7×7 k-mesh) on 4 vCPUs (AMD EPYC), summing to 70 s.", "r²SCAN relaxation, 2 runs (14 atoms, 5×5×5 k-mesh, spin-polarised, 5 steps): 9 s each on 16 vCPUs (AMD EPYC).", "r²SCAN single point with band energies, 2 runs (14 atoms, 6×6×6 k-mesh): 7 s (bands at 47 k-points) and 18 s (bands at 108 k-points) on 16 vCPUs (AMD EPYC).", "r²SCAN single point with band energies (14 atoms, 6×6×6 k-mesh, bands at 13 k-points): 16 s on 4 vCPUs (AMD EPYC).", "Together these used 18 vCPU-minutes."]}}